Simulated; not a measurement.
{"formula": "Ba3P4O13", "space_group": "P-1", "property": "surface energy and band edges", "of": {"face": "(2 -1 0)", "termination": "O, with O (out of 3 O) at 0.19 Å, 2 O (out of 3 O) at 0.64 Å and 3 O at 1.29 Å beneath it as cut"}, "method": {"name": "r²SCAN on a slab, with HSE06 for the band edges that are marked so", "program": "dft", "known_error": "In our tests on ten faces, ionisation energies were on average 0.4 eV off in HSE06 and 0.8 in r²SCAN, and up to 1.1 and 1.7 too low (MgO), and seven faces' affinities 0.3 and 0.4 eV off on average, and up to 0.9 and 1.2; the surface energy is untested."}, "notes": ["The band edges are the crystal's own, and leave out the face's states in the gap.", "The cut isn't flat, but goes round some atoms.", "The cut breaks 13.2 Ba–O (2.68 to 3.36 Å) bonds per nm², for the two new faces together.", "The slab is bare and stoichiometric. A learned potential (PET-OMat) chose its cut and starting positions, from which r²SCAN relaxed it, with its middle held. A reconstruction may have been missed.", "The remaining notes are on the crystal's structure and ground state.", "The gap in r²SCAN is typically 20 to 30% too narrow, by our tests."], "caution": "Some of these results are doubtful; see the notes after them.", "structure": {"cell": {"a": 7.592, "b": 8.655, "c": 10.611, "alpha": 108.08, "beta": 104.58, "gamma": 102.47}, "sites": [["Ba", "1a", 0, 0, 0], ["Ba", "1f", 0.5, 0, 0.5], ["Ba", "2i", 0.1327, 0.221, 0.7287], ["Ba", "2i", 0.3492, 0.7695, 0.7707], ["P", "2i", 0.1626, 0.5413, 0.366], ["P", "2i", 0.1741, 0.2047, 0.3641], ["P", "2i", 0.3418, 0.8191, 0.1453], ["P", "2i", 0.3481, 0.4802, 0.1355], ["O", "2i", 0.0314, 0.8847, 0.7408], ["O", "2i", 0.0383, 0.5155, 0.7338], ["O", "2i", 0.1925, 0.4091, 0.439], ["O", "2i", 0.2021, 0.8363, 0.224], ["O", "2i", 0.2051, 0.1439, 0.4851], ["O", "2i", 0.2153, 0.3074, 0.0318], ["O", "2i", 0.2303, 0.715, 0.483], ["O", "2i", 0.3011, 0.6136, 0.0688], ["O", "2i", 0.3112, 0.5418, 0.283], ["O", "2i", 0.3114, 0.8841, 0.0267], ["O", "2i", 0.3245, 0.2027, 0.2947], ["O", "2i", 0.4421, 0.4983, 0.8221], ["O", "2i", 0.4489, 0.1035, 0.7558]], "relaxed_in": "r²SCAN", "starting_structure": "a measured one from the Crystallography Open Database", "slab": {"atoms": 200, "thickness_A": 18.2, "surface_cell": {"a": 10.61, "b": 16.08, "gamma": 101.9}}}, "values": {"surface_energy_J_per_m2": 0.55, "ionisation_energy_eV": 8.0, "electron_affinity_eV": 1.98, "ionisation_energy_hse06_eV": 8.84, "electron_affinity_hse06_eV": 1.72, "gap_at_face_eV": 5.21, "filled_surface_states_above_valence_top_eV": 0.81, "tensile_surface_stress_averaged_over_directions_N_per_m": 0.6, "outer_atoms_move_out_from_slab_middle_A": {"O": 0.06}}, "ground_state": {"method": "r²SCAN", "program": "dft", "energy_above_hull_meV_per_atom": 1, "magnetic_order": "none"}, "notes_on_the_results": {"notes": ["The gap is wider than any in our tests, so the band edges may be off by more than in those."]}, "run_times": {"this_property": ["The learned potential PET-OMat, first guess at the structure, which DFT may not use (40 atoms): 19 s on 4 vCPUs (Intel Xeon).", "The learned potential PET-OMat, screening and relaxations of candidate slabs, 5 runs: from 3.2 min (at most 128 atoms, 1 face) to 15 min (at most 128 atoms, 14 faces) on 16 vCPUs, summing to 44 min.", "r²SCAN relaxation in a fixed cell, 6 runs (cell with vacuum): from 43 s (80 atoms, 6 k-points, 6 steps) to 2.8 min (200 atoms, 2 k-points, 7 steps) on 16 vCPUs, summing to 9.0 min.", "r²SCAN single point, 19 runs: from 7 s (40 atoms, 24 k-points) to 15 min (120 atoms, 56 k-points, cell with vacuum) on 16 vCPUs, summing to 46 min.", "r²SCAN single point with band energies, 5 runs: from 5 s (40 atoms, 12 k-points, bands at 1 k-point) to 5.3 min (120 atoms, 6 k-points, bands at 17 k-points, cell with vacuum) on 16 vCPUs, summing to 13 min.", "HSE06 single point with band energies (40 atoms, 12 k-points, bands at 1 k-point): 27 s on 32 vCPUs (AMD EPYC).", "HSE06 single point, 3 runs (cell with vacuum): from 61 s (80 atoms, 4 k-points) to 5.3 min (120 atoms, 2 k-points) on 16 vCPUs, summing to 7.7 min.", "Together these used 32 vCPU-hours.", "These runs were for 5 cuts of its faces together."]}}